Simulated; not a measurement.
{"formula": "Mg2Sn", "space_group": "Fm-3m", "property": "the electronic permittivity and Born charges in a chosen functional, on the same structure", "method": {"name": "the electrons' response, starting from the crystal as relaxed in r²SCAN", "program": "our DFT code", "settings": {"functional": "hse06"}, "run_in": "HSE06", "as_run": ["Our DFT code calculated the response to a field by perturbation theory in HSE06, on the structure from r²SCAN."], "by_quantity": ["birefringence: HSE06, on the structure from r²SCAN, of the electrons alone, at long wavelengths; in size", "electronic permittivity: HSE06, on the structure from r²SCAN", "refractive index: HSE06, on the structure from r²SCAN, of the electrons alone, at long wavelengths"], "in_general": "Perturbation theory in the chosen functional, with no U, gives the electrons' response to a uniform field, with local fields and exchange and correlation. The structure and magnetic order stay the ground state's, so a difference between functionals is the electrons' alone. Against about 20 crystals' measurements, the mean permittivity in PBEsol was typically 10% high, in r²SCAN 4% high and in HSE06 2% off, more at narrow gaps. Our DFT code, or in a repeat VASP, gives the permittivity and the Born charges, and our own scripts impose the crystal's symmetry and the charges' sum rule, and take square roots for the indices."}, "notes": ["Our DFT code calculated the response to a field by perturbation theory in HSE06, on the structure from r²SCAN."], "values": {"electronic_permittivity_in_HSE06": 15.7, "refractive_index_in_HSE06": 3.963, "birefringence_in_HSE06": 0}, "structure": {"cell": {"a": 6.761}, "sites": [["Mg", "8c", 0.25, 0.25, 0.25], ["Sn", "4a", 0, 0, 0]], "relaxed_in": "r²SCAN", "starting_structure": "a measured one from the Crystallography Open Database"}, "notes_on_the_results": {"notes": ["Electronic permittivity ε∞, with the ions held: 15.70. Well below the gap and above the vibrations, the mean gives a refractive index of 3.963.", "Born charges in e, as means over directions: Mg +1.97, Sn −3.93."]}, "run_times": {"this_calculation": ["Our DFT code, HSE06 single point (3 atoms, 4×4×4 k-mesh): 3 s on 16 vCPUs (AMD EPYC).", "Our DFT code, HSE06 DFPT permittivity and Born charges with their ground state (3 atoms, 4×4×4 k-mesh, 8×8×8 non-uniform k-mesh for the field's response in a reduced basis, 3×3×3 k-mesh for the exact exchange in that response): 35 s on 16 vCPUs (AMD EPYC).", "Together these used 10 vCPU-minutes."]}}